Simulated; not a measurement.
{"formula": "CsRbCa2P2", "space_group": "P4mm", "property": "spin–orbit splittings at the band edges", "method": {"name": "r²SCAN with spin–orbit coupling", "program": "dft", "known_error": "In our tests on 11 semiconductors with no atom heavier than tellurium, r²SCAN's split-off energies were typically 5% under the measured ones (in Carrier and Wei, arXiv:cond-mat/0403409), while its gaps are usually too narrow, and its spin splittings have had only one test against measurement (Sakano et al., arXiv:1205.3005)."}, "notes": ["The bands, and so the gap, were made self-consistent with spin–orbit coupling, with no atom moved.", "The remaining notes are on the crystal's structure and ground state.", "The gap in r²SCAN+rVV10 is typically 20 to 30% too narrow, by our tests."], "values": {"r²SCAN_gap_without_the_coupling_eV": 2.08, "r²SCAN_gap_with_the_coupling_eV": 2.08, "valence_top_at": "M", "conduction_bottom_at": "Γ", "valence_spin_splitting_meV": 0, "valence_spin_splitting_coefficient_α_eV_Å": "under 0.05", "conduction_spin_splitting_meV": 0, "conduction_spin_splitting_coefficient_α_eV_Å": "under 0.05"}, "structure": {"cell": {"a": 5.036, "c": 7.876}, "sites": [["Cs", "1a", 0, 0, 0], ["Rb", "1b", 0.5, 0.5, 0.2498], ["Ca", "2c", 0.5, 0, 0.6233], ["P", "1a", 0, 0, 0.4459], ["P", "1b", 0.5, 0.5, 0.8022]], "relaxed_in": "r²SCAN+rVV10", "starting_structure": "a calculated one from the Open Quantum Materials Database"}, "ground_state": {"method": "r²SCAN+rVV10", "program": "dft", "energy_above_hull_meV_per_atom": 4, "magnetic_order": "none"}, "notes_on_the_results": {"notes": ["Without the coupling, neither edge is a threefold level that lies clear of the other bands, so no split-off energy is given.", "Spins at the valence edge: the band's two branches lie within 1 meV of each other. Near M they have no splitting that is linear in k, or one with a coefficient under 0.05 eV Å. The fit gives about 0.042, which is too small to be resolved here.", "Spins at the conduction edge: the band's two branches lie within 1 meV of each other. Near Γ they have no splitting that is linear in k, or one with a coefficient under 0.05 eV Å."]}, "run_times": {"this_property": ["r²SCAN single point, 2 runs (6 atoms): 7 s (75 k-points) and 10 s (192 k-points) on 4 vCPUs (AMD EPYC).", "r²SCAN single point with band energies, 2 runs (6 atoms, 75 k-points): 8 s (bands at 6 k-points) and 12 s (bands at 39 k-points) on 4 vCPUs (AMD EPYC).", "r²SCAN+SOC single point with band energies (6 atoms, 75 k-points, with a search for the band edges over many further k-points): 20 s on 16 vCPUs (AMD EPYC).", "Together these used 7.8 vCPU-minutes."]}}